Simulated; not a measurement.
{"fragment": "Cl", "formula": "Cl", "covered_by": "Si*, 15 in the cell, or 12.1 a nm²", "face": "tetragonal WSi₂(112)", "about": "Part of a network of reactions for the thermal atomic layer deposition of WSi2 on itself. The slab was cut from the crystal at rev-vdW-DF2's lattice (a = 3.226, c = 7.858 Å), and is 8.4 Å thick, with its lowest 57% of atoms held and Si outermost. In rev-vdW-DF2 it had the lowest surface energy of 19 endings of 9 low-index faces that aren't polar, each in its smallest cell, at chemical potentials midway between those of the film's equilibria with its two neighbouring solids. In rev-vdW-DF2's tests of this slab with Cl, CO and an adatom, a finer k-mesh than the energies' moved an energy of adsorption by up to 0.005 eV (0.3%), a wider cell (where the site was the same) by 0.04 eV (2.4%), and more held layers by 0.09 eV (5.5%), where the percentages are of those energies' mean size. Its outer atoms shift off their symmetric places, in patterns that lie within 0.02 eV a cell of one another. The film is taken to be this form of the crystal, though it may grow in another, or be amorphous.", "method": "Plane-wave PAW DFT in our DFT code. rev-vdW-DF2 made the structures and vibrations, from starts that learned potentials proposed, and r²SCAN+rVV10, optB88-vdW and RPBE are single points on those structures. optB88-vdW is close kin to rev-vdW-DF2, so their agreement shows little. RPBE has no dispersion, so it binds large fragments too weakly, to the slab and to each other. A star marks what is adsorbed. Energies are electronic, with no zero-point energy unless they say so. PET-MAD ran with D3 dispersion. The slab is W24Si60, with its lowest 48 atoms held, in a cell of 1.24 nm² by 25 Å, with a dipole correction. Its k-mesh is 2×2 shifted for structures and 3×3 for energies, which are extrapolated from a Gaussian smearing of 0.2 eV. Each energy had a search for lower electronic states. rev-vdW-DF2's also tested for a magnet, and the other methods have spin only where it found one. In a bond or a structure the slab's atoms are marked (s) and the layer's (l), and z is from the slab's highest atom under the layer alone. Atoms count as bonded within 1.22 times the sum of their covalent radii plus 0.1 Å, and hollows of different stacking aren't told apart. Wavenumbers are with the slab held still, so by the reduced mass the stretch of a bond to one of its atoms is too low, by up to about half where that atom is much the lighter. The layer is held still too, so the stretch of a heavy atom's bond to one of its light atoms can be several times too low. The layer serves as the surface. Its atoms stay near their places in the lowest arrangement found in which all touch the slab, and none of the slab's moves by over about 1.8 Å. Each energy is taken against that layer alone. Whatever the equation names is added to the whole layer. Whether such a layer would form, or last at a process's temperature, isn't tested here.", "the_layer_alone_in_rev-vdW-DF2": {"copies_by_their_bonds": {"Si to 1 Si": 9, "Si to 3 Si and 1 W": 6}, "contacts_of_bonding_length_between_copies": {"Si–Si": 30}}, "known_errors": ["Against 9 binding energies of H, O and small molecules on Ru, Rh and Ir, derived from measurements, the mean absolute error was 0.33 eV (29% of the mean size) in rev-vdW-DF2, 0.49 (43%) in r²SCAN+rVV10, 0.33 (29%) in optB88-vdW and 0.29 (25%) in RPBE. In rev-vdW-DF2, all of them were too strong. RPBE's error is mostly that of NH₃ and two alkanes, which it binds too weakly or not at all. In rev-vdW-DF2, 7 differences between them of over 0.2 eV (0.61 on average) were 25% off, and 100% had the right sign. So rev-vdW-DF2 missed our pass mark (0.2 eV and 25%, with differences under 50% off and 85% right in sign). Trends between faces are barely tested. No measured case had a halogen, a precursor or a large ligand, or was on Mo or a compound.", "That check is of clean faces. Among spectators only two values were checked, water's binding among O on Ru and CO's barrier to burning among O on Rh (with 0.44 of a layer, against the measured 0.5), and the mean absolute error was 0.18 eV (20% of the mean size) in rev-vdW-DF2, 0.33 (37%) in r²SCAN+rVV10, 0.18 (21%) in optB88-vdW and 0.27 (30%) in RPBE. These are too few for a pass.", "A lower arrangement may exist. A fragment that is no step's reactant has seldom had such a start.", "Of 161 random states and tops on covered faces, a search twice as long from another seed found one lower by over 0.1 eV for 29 (18%), by 1.12 eV at most, and only a higher one for 25. It found one for 1 of the 2 that had none.", "In 14 random cases with no spin in the narrower cells, VASP's r²SCAN+rVV10 gave the saddles' heights over their two ends within 0.008 eV of this program's on average (1.0% of their mean size), and 0.04 eV at worst."], "search": "The learned potential PET-MAD relaxed 32 starts. Another learned potential relaxed the lowest again, with more starts. DFT relaxed 2 of the proposed structures.", "reaction": "Cl(g) → Cl*", "its_energy_eV": {"covered": {"rev-vdW-DF2": -3.44, "r²SCAN+rVV10": -3.51, "optB88-vdW": -3.52, "RPBE": -2.93, "range": "0.59 eV, 18% of their mean size (0.08 eV without RPBE)", "signs": "agree"}, "clean": {"rev-vdW-DF2": -3.82, "r²SCAN+rVV10": -3.93, "optB88-vdW": -3.8, "RPBE": -3.49}}, "rise_from_the_clean_face_eV": {"rev-vdW-DF2": 0.38, "r²SCAN+rVV10": 0.42, "optB88-vdW": 0.28, "RPBE": 0.56, "range": "0.28 eV, 68% of their mean size (0.14 eV without RPBE)", "signs": "agree"}, "in_rev-vdW-DF2": {"bonded": "Cl to 1 Si", "bonded_on_the_clean_face": "Cl to 1 Si", "bonds_to_the_slab_Å": {"Cl1–Si(l)": [2.11]}, "bader_charge_e": -0.73, "work_function_eV": {"the_layer_alone": 5.06, "with_it": 5.2}, "structure_Å": "Cl1 0.00 0.00 4.19; Si(l) -0.82 -0.84 2.44"}, "notes_on_the_results": {"doubts": ["Cl* moves an atom of the slab or the layer by 1.19 Å, so it doesn't simply lie on the face as that was cut."]}, "run_times": ["a search for a fragment's layers with the learned potential PET-MAD (113 atoms): 3,032 s on 16 vCPUs (AMD EPYC).", "anneals by molecular dynamics, and relaxations with a learned potential, and not DFT (99 atoms): 115 s on one shared H100.", "relaxations with a learned potential, and not DFT, 2 runs (99 to 100 atoms): 2 to 5 s each on one shared H100.", "rev-vdW-DF2 relaxation of a slab in our DFT code, 7 runs (99 to 100 atoms): 86 to 148 s each on 16 vCPUs (AMD EPYC).", "rev-vdW-DF2 single point on a slab in our DFT code, with a search for lower electronic states, 3 runs (99 to 100 atoms): 16 to 279 s each on 16 vCPUs (AMD EPYC, Intel Xeon).", "a search for a fragment's poses with the learned potential PET-MAD (100 atoms): 78 s on 16 vCPUs (Intel Xeon).", "r²SCAN+rVV10 single point on a slab in our DFT code, with a search for lower electronic states, 2 runs (99 to 100 atoms): 166 to 387 s each on 16 vCPUs (AMD EPYC, Intel Xeon).", "optB88-vdW single point on a slab in our DFT code, with a search for lower electronic states, 2 runs (99 to 100 atoms): 41 to 54 s each on 16 vCPUs (AMD EPYC).", "RPBE single point on a slab in our DFT code, with a search for lower electronic states, 2 runs (99 to 100 atoms): 25 to 29 s each on 16 vCPUs (AMD EPYC).", "rev-vdW-DF2 force constants of an adsorbate by finite differences in our DFT code (100 atoms): 120 s on 16 vCPUs (Intel Xeon)."]}